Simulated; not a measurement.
{"formula": "SrRh2B2", "space_group": "Fddd", "property": "electron–phonon coupling and superconductivity", "method": {"name": "Harmonic phonons and their coupling to the electrons by linear response in r²SCAN, without spin–orbit coupling, and then the isotropic Eliashberg equations, with an assumed μ* of 0.13, the conventional value (arXiv:cond-mat/9604124), which we take at the phonons' root mean square energy", "program": "dft", "known_error": "In our tests on 39 superconductors it gave 0.3 to 5.5 times the measured transition temperature, and typically 1.3 times, on 20 its λ was typically 1.5 times the value inferred from experiment, and a few metals that hardly superconduct, or don't, got transitions of up to 12 K."}, "notes": ["The mesh of phonons stands for a supercell 11 Å wide. The electrons' smearing of 0.4 eV, with which the phonons were calculated, can hide a weak charge-density wave. For the sums over the Fermi surface, the phonons and their coupling were interpolated onto a much denser mesh.", "A transition temperature of zero means that none was found down to 0.1 K."], "caution": "Some of these results are doubtful; see the notes after them.", "values": {"electron_phonon_coupling_lambda": 0.2, "lambda_by_the_element_that_moves": {"Sr": 0.04, "Rh": 0.07, "B": 0.09}, "three_lowest_branches_share_of_lambda_percent": 16, "most_strongly_coupled_share_of_the_zone_that_gives_half_of_lambda_percent": 30, "superconducting_temperature_K": 0.0, "superconducting_temperature_at_other_mu_star_K": {"0.10": 0, "0.16": 0}, "superconducting_temperature_anisotropic_K": 0.0, "sommerfeld_coefficient_with_phonon_enhancement_mJ_per_K2_per_mol_of_formula_units": 2.4, "states_of_both_spins_at_fermi_level_per_eV_per_atom": 0.17, "plasma_energy_eV": 2.3, "root_mean_square_fermi_speed_1e6_m_per_s": 0.43, "coupling_weighted_logarithmic_mean_phonon_energy_meV": 27, "coupling_weighted_root_mean_square_phonon_energy_meV": 39, "lambda_times_mean_square_phonon_energy_meV2": 310, "phonon_energy_below_which_half_of_lambda_lies_meV": 28, "highest_phonon_energy_meV": 92}, "structure": {"origin_choice": 2, "cell": {"a": 6.033, "b": 9.398, "c": 10.639}, "sites": [["Sr", "8a", 0.125, 0.125, 0.125], ["Rh", "16g", 0.125, 0.125, 0.4943], ["B", "16f", 0.125, 0.4533, 0.125]], "relaxed_in": "r²SCAN", "starting_structure": "a measured one from the Crystallography Open Database"}, "ground_state": {"method": "r²SCAN", "program": "dft", "energy_above_hull_meV_per_atom": 0, "magnetic_order": "none"}, "notes_on_the_results": {"notes": ["With an eighth of the points on the mesh for the Fermi surface, λ comes out 1% lower. The full mesh's density of states is within 3% of the converged one. The phonons' own mesh wasn't refined.", "The remaining notes are on the crystal's structure and ground state.", "Learned potentials relaxed some other structures of this formula and put them higher, and DFT didn't calculate them, so one may still be lower."]}, "run_times": {"this_property": ["r²SCAN single point, 2 runs (10 atoms): 7 s (4×4×4 k-mesh) and 33 s (576 k-points) on 4 vCPUs (AMD EPYC).", "r²SCAN relaxation (10 atoms, 256 k-points, 2 steps): 5 s on 16 vCPUs (AMD EPYC).", "r²SCAN DFPT electron–phonon coupling with its ground state, Boltzmann resistivity and Eliashberg equations (10 atoms, 6×6×6 k-mesh, 2×2×2 q-mesh, 16×16×16 fine k- and q-mesh): 25 min on 60 vCPUs (AMD EPYC).", "Together these used 25 vCPU-hours."]}}